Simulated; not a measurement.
{"subject": "A step of wet etching: the Si–N bond of Si(SiH₃)₃–NHSiH₃, attacked in water by F⁻, with 3 further water molecules", "context": "The cluster is a free molecule that stands for one site of silicon-rich nitride, with no lattice to hold it. The etchant is met in ammonium fluoride and buffered HF. Clusters and etchants are crossed systematically, so this needn't be a workable etch, and one step's rate isn't a film's etch rate.", "cluster_smiles": "[SiH3][Si:1]([SiH3])([SiH3])[NH:2][SiH3]", "etchant_smiles": "[F-:3]", "numbered_atoms": "1 is the centre, 2 leaves it, and 3 or an atom like it attacks. Protons on N, O, S and halogens are free to move, so the names are of the starting forms.", "total_charge": -1, "method": {"search": "A learned potential (OrbMol-v2), with a correction for the solvent that we fitted to DFT, searched at random for the complexes, intermediates and saddles, with protons passing directly or by way of the other molecules. It kept only paths on which the named etchant breaks the named bond, though a water may bind the centre too, and which leave the cluster's other bonds whole. So an attack by another of the molecules, on another bond or on a capping group may be faster. Most of that search ran on a quicker network that we taught to copy the potential, which then refined the lowest. All structures are closed shells, so no path by way of radicals, or of the solid's own electrons and holes, was searched.", "structures_and_vibrations": "B3LYP-D4 in PySCF, in a C-PCM continuum of water with SMD's radii (but at least 2 Å for metals), then converged the lowest candidates, followed each saddle downhill to both its ends by relaxations in short steps, and gave the vibrations, by differences of its forces. Its basis is def2-SVP on H to F, and def2-TZVP on heavier atoms without the main groups' f functions, with diffuse functions on N, chalcogens and halogens. Every structure, vibration and energy here is from DFT or beyond. ", "energies": "Final energies are single points by PySCF, in the def2-TZVPD basis with density fitting, in SMD's continuum of water at 25 °C, with SMD18's radii for Br and I and at least 2 Å for each metal. Elements past Kr have def2's scalar-relativistic core potentials, and there is no other relativity, no spin–orbit coupling and no counterpoise correction. The second continuum is C-PCM, with 1.2 times the van der Waals radii (1.32 Å for H, and at least 2.4 Å for metals) and no surface tensions. The values in a vacuum are on the same structures. There most ions with two or more negative charges don't bind their last electrons, which only the basis holds in. CCSD(T) is a composite estimate of its basis limit in a vacuum, with ωB97M-V's solvation energy added: Hartree–Fock in quadruple zeta, MP2's correlation extrapolated from triple and quadruple zeta (both by PySCF), and Psi4's DLPNO-CCSD(T) less its local MP2 in triple zeta, with its normal cut-offs, but for a tight one on pairs and looser ones on triples. The bases are jun-cc-pV(n+d)Z for H, B to F and Al to Cl, cc-pwCVnZ for the d block, and aug-cc-pwCVnZ less its highest diffuse shell for the heavier p block, with core potentials from Cu on. The d block's outer cores and the heavier p block's d shells are correlated, and other cores are frozen. On 14 small reactions of ours, the local approximation was 0.014 eV (0.6% of their mean size) from canonical CCSD(T) on average, and at most 0.04 eV (3%), and bound every complex a little too weakly.", "charges_and_bond_orders": "Charges, Wiberg's bond orders (both in intrinsic atomic orbitals) and frontier levels are ωB97M-V's in SMD. Atoms are numbered by their lines in that point's own structure, and angles are in degrees.", "free_energies": "A free energy adds to each method's energy the zero-point and thermal terms of a rigid rotor and harmonic oscillator, with Grimme's free-rotor entropy for soft modes, at 1 mol/L. Each state is the lowest arrangement that was found for it, with no symmetry number or entropy of conformers, so values are for one bond. Changes of conformer and of hydrogen bonds, the moves of protons away from an intermediate's centre or within the reactants' and products' complexes, and a metal's uptake of water are all taken to be fast.", "barriers_and_rates": "The barrier is the largest rise in free energy along the path, from the separate reactants, their complex, or any intermediate that is reached before that rise's top. B3LYP-D4, with estimated thermal terms, judges which minima off the path are so reached. But where such a minimum seemed deep enough to raise the barrier, and its way in lay within about 30 kJ/mol of that top, ωB97M-V at 25 °C settles it for all methods. Every method's barrier is along the path that is lowest by ωB97M-V, which needn't be its own lowest. Rates are Eyring's, with no tunnelling or recrossing. The continuum is that of pure water at 25 °C at every temperature, which is a rough stand-in for a hot or concentrated bath, and its own entropy is counted in the energy. Bringing molecules together costs a gas's entropy here, so a barrier from the separate reactants probably grows too fast with temperature, by roughly 15 kJ/mol in 100 K, and these rates give no reliable activation energy."}, "known_errors": "These calculations missed their check against measurements, in every method. On 31 measured rates of molecules in water, ωB97M-V's barriers are 13 kJ/mol (17%) off on average, which is over a hundredfold in rate. It orders 49 of 53 clearly different pairs of molecules' rates rightly, but its differences are about as far off as the measured ones are large. Against 19 etch rates of Si, Ge and their compounds, each taken as one site's barrier, it's 27 kJ/mol (30%) off, and orders only 16 of 21 clear pairs rightly, so it doesn't predict selectivities. Its 22 activation energies are 30 kJ/mol (51%) too low on average. No molecule tested an oxidation, fluoride's attack on Si, or any bond of Si or Ge but Si–O, and nothing tested HfO₂, ZrO₂, a low-k film or any III–V compound but AlN. For Si–N bonds, ωB97M-V's barriers are 38 kJ/mol (40%) too low on average against six etch rates of silicon nitride, and they wrongly make it faster than silica in dilute HF. In our own tests, three new searches in place of the one, with an earlier and less thorough way of following them up, moved 102 barriers by 4 kJ/mol (6%) on average, 13 of them by over 10, and by at most 26. Converging and vibrating the structures again in a triple-zeta basis on every atom moved 21 smaller cases' barriers by 1.2 kJ/mol (1.4%) on average, and by at most 4. The forces leave out the grid's response. Adding it, on a finer grid, moved 34 structures' free energies by 0.3 kJ/mol on average (0.4% of a typical barrier), and by at most 3.", "separate_reactants": {"about": "The zero of every level is the cluster alone at 1 mol/L, and the etchant together with its waters at 1 mol/L, each in the continuum.", "cluster": {"centre": "Si3", "centre's_charge": 0.42, "centre's_neighbours": [{"atoms": "Si3–N2", "group": "NH(Si), which leaves", "length_ang": 1.745, "bond_order": 0.82, "charge": -1.16, "hydrogen_bonds_accepted": 0}, {"atoms": "Si3–Si4", "group": "SiH₃", "length_ang": 2.355, "bond_order": 0.95, "charge": 0.36, "angle_from_the_leaving_atom": 111}, {"atoms": "Si3–Si5", "group": "SiH₃", "length_ang": 2.349, "bond_order": 0.98, "charge": 0.38, "angle_from_the_leaving_atom": 111}, {"atoms": "Si3–Si6", "group": "SiH₃", "length_ang": 2.351, "bond_order": 0.96, "charge": 0.38, "angle_from_the_leaving_atom": 110}], "highest_filled_eV": -8.79, "lowest_empty_eV": 0.885}, "etchant_with_its_waters": {"molecules": "F⁻ + 3 H₂O", "highest_filled_eV": -11.043, "imaginary_modes_counted_as_real_per_cm": ["44i"]}}, "mechanism": "associative: the centre takes a new group, and the bond breaks afterwards", "lowest_path_found": [{"point": "the reactants' complex", "molecules": "Si₅H₁₃N + F⁻ + 3 H₂O", "free_energy_at_25_C_kJ_per_mol": {"ωB97M-V": 34.4, "PBE0-D3(BJ)": 31.0, "r²SCAN-D4": 29.8, "LC-ωPBE-D3(BJ)": 35.7, "ωB97M-V in C-PCM": 36.6}, "energy_without_thermal_terms_by_ωB97M-V_kJ_per_mol": -31.3, "centre": "Si2", "centre's_charge": 0.39, "centre's_neighbours": [{"atoms": "Si2–N5", "group": "NH(Si), which leaves", "length_ang": 1.751, "bond_order": 0.81, "charge": -1.15, "hydrogen_bonds_accepted": 1}, {"atoms": "Si2–Si1", "group": "SiH₃", "length_ang": 2.35, "bond_order": 0.97, "charge": 0.38, "angle_from_the_leaving_atom": 111}, {"atoms": "Si2–Si3", "group": "SiH₃", "length_ang": 2.354, "bond_order": 0.95, "charge": 0.36, "angle_from_the_leaving_atom": 112}, {"atoms": "Si2–Si4", "group": "SiH₃", "length_ang": 2.349, "bond_order": 0.98, "charge": 0.38, "angle_from_the_leaving_atom": 110}]}, {"point": "saddle 1", "what": "Between the two ends of its descents, Si2–F7 forms.", "unstable_mode_per_cm": "88i", "that_mode_mostly_changes": ["Si2–F7"], "free_energy_at_25_C_kJ_per_mol": {"ωB97M-V": 54.4, "PBE0-D3(BJ)": 61.1, "r²SCAN-D4": 55.2, "LC-ωPBE-D3(BJ)": 64.0, "ωB97M-V in C-PCM": 51.1}, "energy_without_thermal_terms_by_ωB97M-V_kJ_per_mol": -20.2, "centre": "Si2", "centre's_charge": 0.56, "centre's_neighbours": [{"atoms": "Si2–N5", "group": "NH(Si), which leaves", "length_ang": 1.771, "bond_order": 0.77, "charge": -1.13, "hydrogen_bonds_accepted": 1}, {"atoms": "Si2–Si1", "group": "SiH₃", "length_ang": 2.347, "bond_order": 0.94, "charge": 0.37, "angle_from_the_leaving_atom": 118}, {"atoms": "Si2–Si3", "group": "SiH₃", "length_ang": 2.406, "bond_order": 0.87, "charge": 0.22, "angle_from_the_leaving_atom": 101}, {"atoms": "Si2–Si4", "group": "SiH₃", "length_ang": 2.347, "bond_order": 0.95, "charge": 0.37, "angle_from_the_leaving_atom": 118}, {"atoms": "Si2–F7", "group": "F", "length_ang": 2.142, "bond_order": 0.18, "charge": -0.7, "hydrogen_bonds_accepted": 1, "angle_from_the_leaving_atom": 84}]}, {"point": "intermediate 1", "what": "an adduct", "molecules": "Si₅H₁₃NF⁻ + 3 H₂O", "free_energy_at_25_C_kJ_per_mol": {"ωB97M-V": 38.7, "PBE0-D3(BJ)": 46.5, "r²SCAN-D4": 38.5, "LC-ωPBE-D3(BJ)": 53.2, "ωB97M-V in C-PCM": 35.2}, "energy_without_thermal_terms_by_ωB97M-V_kJ_per_mol": -37.1, "centre": "Si2", "centre's_charge": 0.66, "centre's_neighbours": [{"atoms": "Si2–N5", "group": "NH(Si), which leaves", "length_ang": 1.773, "bond_order": 0.75, "charge": -1.13, "hydrogen_bonds_accepted": 1}, {"atoms": "Si2–Si1", "group": "SiH₃", "length_ang": 2.352, "bond_order": 0.93, "charge": 0.32, "angle_from_the_leaving_atom": 125}, {"atoms": "Si2–Si3", "group": "SiH₃", "length_ang": 2.352, "bond_order": 0.93, "charge": 0.33, "angle_from_the_leaving_atom": 121}, {"atoms": "Si2–Si4", "group": "SiH₃", "length_ang": 2.467, "bond_order": 0.8, "charge": 0.17, "angle_from_the_leaving_atom": 93}, {"atoms": "Si2–F7", "group": "F", "length_ang": 1.894, "bond_order": 0.28, "charge": -0.65, "hydrogen_bonds_accepted": 1, "angle_from_the_leaving_atom": 85}]}, {"point": "saddle 2", "what": "Between the two ends of its descents, H24 moves from O8 to N5.", "unstable_mode_per_cm": "926i", "that_mode_mostly_changes": ["O8–H24", "N5–H24"], "free_energy_at_25_C_kJ_per_mol": {"ωB97M-V": 72.7, "PBE0-D3(BJ)": 74.2, "r²SCAN-D4": 66.4, "LC-ωPBE-D3(BJ)": 75.9, "ωB97M-V in C-PCM": 72.7}, "energy_without_thermal_terms_by_ωB97M-V_kJ_per_mol": 10.9, "centre": "Si2", "centre's_charge": 0.52, "centre's_neighbours": [{"atoms": "Si2–N5", "group": "NH₂(Si), which leaves", "length_ang": 2.005, "bond_order": 0.47, "charge": -1.05, "hydrogen_bonds_accepted": 0}, {"atoms": "Si2–Si1", "group": "SiH₃", "length_ang": 2.348, "bond_order": 0.95, "charge": 0.36, "angle_from_the_leaving_atom": 93}, {"atoms": "Si2–Si3", "group": "SiH₃", "length_ang": 2.349, "bond_order": 0.95, "charge": 0.37, "angle_from_the_leaving_atom": 96}, {"atoms": "Si2–Si4", "group": "SiH₃", "length_ang": 2.349, "bond_order": 0.95, "charge": 0.37, "angle_from_the_leaving_atom": 94}, {"atoms": "Si2–F7", "group": "F", "length_ang": 1.855, "bond_order": 0.34, "charge": -0.69, "hydrogen_bonds_accepted": 0, "angle_from_the_leaving_atom": 178}], "other_changing_bonds": [{"atoms": "N5–H24", "length_ang": 1.242, "bond_order": 0.48}, {"atoms": "O8–H24", "length_ang": 1.275, "bond_order": 0.38}]}, {"point": "intermediate 2", "what": "an adduct", "molecules": "Si₅H₁₄NF + OH⁻ + 2 H₂O", "free_energy_at_25_C_kJ_per_mol": {"ωB97M-V": 69.6, "PBE0-D3(BJ)": 74.3, "r²SCAN-D4": 67.5, "LC-ωPBE-D3(BJ)": 74.2, "ωB97M-V in C-PCM": 72.3}, "energy_without_thermal_terms_by_ωB97M-V_kJ_per_mol": 4.3, "centre": "Si2", "centre's_charge": 0.51, "centre's_neighbours": [{"atoms": "Si2–N5", "group": "NH₂(Si), which leaves", "length_ang": 2.168, "bond_order": 0.36, "charge": -0.98, "hydrogen_bonds_accepted": 0}, {"atoms": "Si2–Si1", "group": "SiH₃", "length_ang": 2.349, "bond_order": 0.96, "charge": 0.38, "angle_from_the_leaving_atom": 90}, {"atoms": "Si2–Si3", "group": "SiH₃", "length_ang": 2.349, "bond_order": 0.96, "charge": 0.38, "angle_from_the_leaving_atom": 91}, {"atoms": "Si2–Si4", "group": "SiH₃", "length_ang": 2.352, "bond_order": 0.96, "charge": 0.38, "angle_from_the_leaving_atom": 89}, {"atoms": "Si2–F7", "group": "F", "length_ang": 1.783, "bond_order": 0.4, "charge": -0.67, "hydrogen_bonds_accepted": 0, "angle_from_the_leaving_atom": 178}]}, {"point": "saddle 3", "what": "Between the two ends of its descents, Si2–N5 breaks.", "unstable_mode_per_cm": "18i", "that_mode_mostly_changes": ["Si2–N5"], "free_energy_at_25_C_kJ_per_mol": {"ωB97M-V": 74.0, "PBE0-D3(BJ)": 80.9, "r²SCAN-D4": 72.8, "LC-ωPBE-D3(BJ)": 82.9, "ωB97M-V in C-PCM": 79.0}, "energy_without_thermal_terms_by_ωB97M-V_kJ_per_mol": 8.4, "centre": "Si2", "centre's_charge": 0.52, "centre's_neighbours": [{"atoms": "Si2–N5", "group": "NH₂(Si), which leaves", "length_ang": 2.665, "bond_order": 0.15, "charge": -1.01, "hydrogen_bonds_accepted": 0}, {"atoms": "Si2–Si1", "group": "SiH₃", "length_ang": 2.353, "bond_order": 0.97, "charge": 0.39, "angle_from_the_leaving_atom": 81}, {"atoms": "Si2–Si3", "group": "SiH₃", "length_ang": 2.343, "bond_order": 0.97, "charge": 0.38, "angle_from_the_leaving_atom": 78}, {"atoms": "Si2–Si4", "group": "SiH₃", "length_ang": 2.35, "bond_order": 0.97, "charge": 0.39, "angle_from_the_leaving_atom": 83}, {"atoms": "Si2–F7", "group": "F", "length_ang": 1.7, "bond_order": 0.51, "charge": -0.63, "hydrogen_bonds_accepted": 0, "angle_from_the_leaving_atom": 179}]}], "barrier": {"at_25_C_kJ_per_mol": {"ωB97M-V": 74.0, "PBE0-D3(BJ)": 80.9, "r²SCAN-D4": 72.8, "LC-ωPBE-D3(BJ)": 82.9, "ωB97M-V in C-PCM": 79.0}, "range_over_the_methods_kJ_per_mol": 10.1, "that_range_as_percent_of_ωB97M-V's_barrier": 14, "by_ωB97M-V_it_runs": "from the separate reactants to saddle 3", "its_parts_by_ωB97M-V_kJ_per_mol": {"energy_in_a_vacuum": -44.9, "the_continuum": 53.3, "zero_point_energy": 6.2, "thermal_enthalpy": -2.3, "minus_T_times_entropy": 61.8}, "the_same_rise_by_the_structures'_B3LYP-D4_kJ_per_mol": 92.0}, "rates": [{"celsius": 25, "barrier_by_ωB97M-V_kJ_per_mol": 74.0, "log10_of_the_rate_per_second_with_1_mol_per_L_of_etchant": {"ωB97M-V": -0.2, "PBE0-D3(BJ)": -1.4, "r²SCAN-D4": 0.0, "LC-ωPBE-D3(BJ)": -1.7, "ωB97M-V in C-PCM": -1.1}, "log10_of_the_dilute_rate_constant_from_the_separate_reactants_by_ωB97M-V_L_per_mol_s": -0.2}, {"celsius": 80, "barrier_by_ωB97M-V_kJ_per_mol": 85.3, "log10_of_the_rate_per_second_with_1_mol_per_L_of_etchant": {"ωB97M-V": 0.3, "PBE0-D3(BJ)": -0.8, "r²SCAN-D4": 0.4, "LC-ωPBE-D3(BJ)": -1.1, "ωB97M-V in C-PCM": -0.5}}], "net_reaction": {"about": "That bond's reaction with the neutral reagent, between separate molecules in the continuum with no explicit water, each at 1 mol/L but for water, which is pure. Against eight measured equilibria, ωB97M-V's net reactions are 28 kJ/mol (109%) too favourable for the four in which HF replaces a borate's OH, and 6 (47%) off on average for the rest. Against the NBS tables (Wagman et al., J. Phys. Chem. Ref. Data 11, Suppl. 2, 1982), ωB97M-V in SMD hydrates a lone HF 14 kJ/mol (43%) too weakly, and a water 4 kJ/mol (16%) too strongly, which by itself makes the side with HF too high.", "smiles": "F + [SiH3]N[Si]([SiH3])([SiH3])[SiH3] >> F[Si]([SiH3])([SiH3])[SiH3] + N[SiH3]", "free_energy_at_25_C_kJ_per_mol": {"ωB97M-V": -58.1, "PBE0-D3(BJ)": -50.4, "r²SCAN-D4": -61.4, "LC-ωPBE-D3(BJ)": -49.5, "CCSD(T)": -54.3, "ωB97M-V in C-PCM": -60.0}, "energy_without_thermal_terms_by_ωB97M-V_kJ_per_mol": -49.9}, "starts_in_the_search": 10487, "doubts": ["Some of these results are doubtful; see the notes after them."], "series": ["Si–NHSiH₃, with NH₂ or SiH₃ on the centre, in which what changes is the number of SiH₃ groups on the centre", "Si(SiH₃)₃–NHSiH₃ with each etchant"], "structures_ang": {"the separate cluster": ["Si -0.941 2.638 -0.330", "N -0.769 1.188 0.594", "Si 0.033 -0.312 0.204", "Si 2.087 -0.511 1.338", "Si 0.481 -0.467 -2.097", "Si -1.334 -2.131 0.796", "H -2.279 3.240 -0.095", "H 0.078 3.673 -0.004", "H -0.792 2.283 -1.761", "H -1.075 1.261 1.568", "H 3.019 0.579 0.936", "H 1.884 -0.416 2.810", "H 2.740 -1.815 1.044", "H 1.115 -1.794 -2.326", "H -0.758 -0.390 -2.915", "H 1.423 0.585 -2.562", "H -0.614 -3.415 0.575", "H -1.713 -2.051 2.234", "H -2.585 -2.147 -0.010"], "the reactants' complex": ["Si 0.479 0.708 -2.006", "Si 1.303 0.246 0.146", "Si 2.921 -1.452 -0.058", "Si 2.364 2.183 0.945", "N 0.002 -0.226 1.219", "Si 0.012 -0.186 2.951", "F -3.586 -0.550 -0.701", "O -2.372 1.449 0.485", "O -1.705 -2.227 -0.138", "O -3.433 -0.265 -3.268", "H -0.360 -0.414 -2.507", "H 1.635 0.871 -2.930", "H -0.331 1.953 -2.045", "H 4.041 -1.022 -0.938", "H 2.321 -2.684 -0.640", "H 3.484 -1.804 1.275", "H 3.143 1.928 2.186", "H 1.380 3.264 1.220", "H 3.307 2.654 -0.105", "H -1.226 -2.381 -0.966", "H -1.375 -0.362 3.445", "H 0.542 1.132 3.380", "H 0.862 -1.238 3.571", "H -2.863 0.713 0.029", "H -1.541 1.022 0.772", "H -2.444 -1.597 -0.382", "H -0.585 -0.979 0.816", "H -3.482 -0.372 -2.276", "H -2.493 -0.367 -3.478"], "saddle 1": ["Si 1.434 -2.583 -1.279", "Si 0.527 -0.855 0.026", "Si 2.248 -0.675 1.698", "Si -1.235 -1.477 1.445", "N 0.536 0.788 -0.635", "Si 1.967 1.734 -0.910", "F -1.053 -1.166 -1.387", "O -3.397 2.236 0.225", "O -0.808 2.410 1.312", "O -3.102 0.346 -1.800", "H 2.775 -3.046 -0.813", "H 1.613 -2.126 -2.687", "H 0.562 -3.790 -1.306", "H 2.008 0.342 2.770", "H 2.288 -1.995 2.404", "H 3.652 -0.441 1.233", "H -1.652 -2.883 1.181", "H -2.427 -0.608 1.256", "H -0.883 -1.410 2.896", "H -0.675 2.002 2.181", "H 2.563 2.132 0.388", "H 3.015 1.009 -1.679", "H 1.577 2.948 -1.669", "H -0.160 0.885 -1.379", "H -2.513 2.297 0.649", "H -2.303 -0.237 -1.650", "H -0.330 1.821 0.676", "H -3.281 1.569 -0.490", "H -2.947 0.772 -2.656"], "intermediate 1": ["Si 1.972 1.016 -0.254", "Si -0.370 0.867 -0.429", "Si -1.254 1.936 -2.328", "Si -0.643 2.906 0.932", "N -1.401 -0.105 0.636", "Si -2.192 -1.583 0.178", "F -0.221 -0.729 -1.439", "O 2.456 -2.481 1.326", "O 1.441 -2.784 -1.199", "O 0.460 -1.104 2.711", "H 2.426 1.112 1.164", "H 2.773 -0.070 -0.887", "H 2.395 2.290 -0.909", "H -0.903 1.342 -3.652", "H -2.746 1.940 -2.253", "H -0.841 3.370 -2.383", "H -0.425 2.713 2.406", "H 0.283 4.025 0.562", "H -2.010 3.525 0.854", "H 0.807 -2.033 -1.299", "H -3.215 -1.840 1.230", "H -1.282 -2.753 0.156", "H -2.907 -1.518 -1.122", "H -1.899 0.410 1.362", "H 3.253 -1.938 1.229", "H 0.889 -3.580 -1.226", "H 2.115 -2.600 0.404", "H -0.133 -0.760 2.009", "H 1.172 -1.575 2.222"], "saddle 2": ["Si -1.746 0.867 1.527", "Si 0.064 -0.594 1.209", "Si -0.170 -2.876 1.711", "Si 2.251 0.212 0.917", "N -0.280 -0.782 -0.757", "Si -1.795 -1.501 -1.296", "F 0.379 -0.358 3.022", "O -0.023 1.546 -1.680", "O 2.044 1.178 -3.323", "O 0.634 3.607 -0.139", "H -2.600 1.077 0.323", "H -1.255 2.210 1.951", "H -2.638 0.376 2.615", "H 1.070 -3.392 2.359", "H -1.282 -3.113 2.676", "H -0.432 -3.744 0.525", "H 2.420 1.553 1.542", "H 2.708 0.318 -0.498", "H 3.209 -0.699 1.609", "H 0.505 -1.292 -1.176", "H -2.543 -0.538 -2.140", "H -1.530 -2.733 -2.078", "H -2.633 -1.841 -0.119", "H -0.176 0.367 -1.219", "H -0.835 1.767 -2.158", "H 1.257 1.330 -2.720", "H 2.731 0.833 -2.734", "H 0.296 3.409 0.747", "H 0.370 2.814 -0.695"], "intermediate 2": ["Si -1.995 0.591 1.322", "Si 0.148 -0.304 1.683", "Si 0.460 -2.569 2.223", "Si 2.044 1.073 1.492", "N 0.312 -0.743 -0.434", "Si -0.836 -1.878 -1.168", "F -0.008 0.099 3.412", "O 0.150 1.747 -1.513", "O 2.318 1.268 -2.868", "O -2.168 1.910 -2.675", "H -1.967 2.061 1.556", "H -2.961 0.011 2.296", "H -2.545 0.364 -0.041", "H 0.727 -3.441 1.046", "H 1.617 -2.703 3.152", "H -0.731 -3.117 2.929", "H 2.890 0.768 0.305", "H 2.899 0.929 2.703", "H 1.649 2.507 1.407", "H 1.274 -1.056 -0.598", "H -1.618 -1.186 -2.216", "H -0.087 -3.014 -1.752", "H -1.754 -2.381 -0.119", "H 0.244 0.229 -0.875", "H 0.257 2.436 -0.842", "H 1.475 1.498 -2.343", "H 2.215 1.721 -3.717", "H -2.746 1.326 -2.164", "H -1.266 1.855 -2.201"], "saddle 3": ["Si -2.147 0.906 1.385", "Si -0.159 -0.117 2.118", "Si -0.167 -2.458 2.219", "Si 1.877 0.943 1.613", "N -0.061 -0.770 -0.464", "Si 1.233 -1.673 -1.214", "F -0.238 0.280 3.769", "O -0.355 1.743 -1.741", "O 2.040 1.883 -2.712", "O -2.453 0.635 -2.785", "H -1.903 2.300 0.929", "H -3.092 0.969 2.535", "H -2.809 0.158 0.286", "H 1.139 -3.005 1.768", "H -0.395 -2.922 3.616", "H -1.233 -3.039 1.362", "H 1.993 1.393 0.207", "H 3.020 0.038 1.914", "H 2.009 2.135 2.497", "H -0.158 0.192 -0.870", "H 1.337 -1.428 -2.677", "H 2.522 -1.293 -0.591", "H 0.988 -3.118 -0.996", "H -0.967 -1.228 -0.588", "H -0.576 2.468 -1.139", "H 1.089 1.854 -2.336", "H 1.929 1.975 -3.669", "H -2.821 0.087 -2.077", "H -1.644 1.091 -2.358"]}, "notes_on_the_results": {"doubts": ["For saddle 3: the surface is so flat that the vibrations don't confirm it as a saddle."]}, "run_times": ["search by a learned potential (OrbMol-v2) plus a model of solvation (29 atoms): 710 s on 32 vCPUs (Intel Xeon).", "convergence of saddles, with the descents to their ends, by B3LYP-D4 in C-PCM water, in PySCF, 4 runs (29 atoms): 759 to 1,177 s each on 8 vCPUs (AMD EPYC).", "relaxation of the lowest candidates by B3LYP-D4 in C-PCM water, in PySCF, 7 runs (19 to 29 atoms): 54 to 956 s each on 8 vCPUs (AMD EPYC, Intel Xeon).", "vibrations by B3LYP-D4 in C-PCM water, in PySCF, 6 runs (29 atoms): 508 to 796 s each on 32 vCPUs (AMD EPYC).", "def2-TZVPD single points in PySCF, in four functionals in SMD water, and in ωB97M-V also in C-PCM and a vacuum, 13 runs (2 to 29 atoms): 11 to 1,279 s each on 4 vCPUs (AMD EPYC, Intel Xeon).", "search by a learned potential (OrbMol-v2) plus a model of solvation, 3 runs (10 to 19 atoms): 19 to 170 s each on 16 vCPUs (AMD EPYC, Intel Xeon).", "vibrations by B3LYP-D4 in C-PCM water, in PySCF, 2 runs (14 to 19 atoms): 146 to 286 s each on 16 vCPUs (AMD EPYC, Intel Xeon).", "relaxation of the lowest candidates by B3LYP-D4 in C-PCM water, in PySCF, 4 runs (2 to 14 atoms): 12 to 149 s each on 4 vCPUs (AMD EPYC, Intel Xeon).", "vibrations by B3LYP-D4 in C-PCM water, in PySCF, 3 runs (2 to 10 atoms): 7 to 75 s each on 4 vCPUs (AMD EPYC, Intel Xeon).", "search by a learned potential (OrbMol-v2) plus a model of solvation, 2 runs (2 to 7 atoms): 11 to 22 s each on 4 vCPUs (AMD EPYC)."]}